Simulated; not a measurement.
{"formula": "BaCu2GeS4", "space_group": "P3_121", "property": "the gap and the moments in a hybrid functional", "method": {"name": "a hybrid functional, starting from the crystal as relaxed in r²SCAN", "program": "dft", "settings": {"hybrid": "r2SCANh"}, "run_in": "r²SCANh", "as_run": ["The DFT code calculated the crystal as relaxed in r²SCAN, with no atom moved, in r²SCANh, which has 10% exact exchange at every range, with the rest of exchange and correlation from r²SCAN."], "in_general": "Bands and any moments are made self-consistent in the hybrid from the ground state's magnetic order, with atoms held and without spin–orbit coupling. The less a crystal screens, the more exact exchange it needs. In our tests against 125 nonmagnetic solids' measured gaps, HSE06 was mostly nearer where PBE0 gave under 5 eV, which averaged 0.5 too wide. PBE0 was nearer above. Beyond 6.5 eV both fell short. The DFT code gives the levels and the moments, and our own scripts find the band edges among them."}, "notes": ["The DFT code calculated the crystal as relaxed in r²SCAN, with no atom moved, in r²SCANh, which has 10% exact exchange at every range, with the rest of exchange and correlation from r²SCAN."], "values": {"band_gap_by_r²SCANh_in_eV": 2.18}, "structure": {"cell": {"a": 6.229, "c": 15.446}, "sites": [["Ba", "3a", 0.4318, 0, "1/3"], ["Cu", "6c", 0.0684, 0.4218, 0.4221], ["Ge", "3b", 0.2886, 0, "5/6"], ["S", "6c", 0.0461, 0.5306, 0.0528], ["S", "6c", 0.0944, 0.7632, 0.498]], "relaxed_in": "r²SCAN", "starting_structure": "a measured one from the Crystallography Open Database"}, "notes_on_the_results": {"notes": ["Band gap (r²SCANh): 2.18 eV, direct, at Γ. r²SCAN's own gap is 1.46 eV, and direct."], "on_the_method": {"caveats": ["It was published in P3₁, but has P3₁21 within 0.1 Å."]}}, "run_times": {"this_calculation": ["r²SCANh single point with band energies (24 atoms, 36 k-points, bands at 4 k-points): 3.0 min on 16 vCPUs (Intel Xeon)."]}}